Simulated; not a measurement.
{"formula": "Y3CSb", "space_group": "Cmmm", "property": "Bader charges", "method": {"name": "r²SCAN, with Bader's analysis of the density", "program": "our DFT code", "known_error": "In our tests on over 100 crystals, our DFT code's and VASP's mean charges of an element differed by 0.01 e in the median, and by about 0.3 e at most, in perchlorates, where our DFT code's match a calculation with all the electrons."}, "notes": ["Sites are numbered by element in the order of the structure's list, and are given only where an element's atoms differ by 0.05 e or more.", "A Bader charge is not an oxidation state: in a salt it's usually smaller, and in an alloy it also counts how the atoms share the space.", "Our own script averages the atoms' charges, and gives any maximum of the density on a bond between two like atoms of a non-metal or metalloid to those atoms.", "Electrons between the atoms, as in an electride, count as an atom's unless the density has a maximum there.", "The values leave out spin–orbit coupling."], "caution": "The crystal's structure or ground state is in some doubt; see the notes after the results.", "structure": {"cell": {"a": 6.758, "b": 14.503, "c": 4.829}, "sites": [["Y", "4e", 0.25, 0.25, 0], ["Y", "4g", 0.2415, 0, 0], ["Y", "4j", 0, 0.1306, 0.5], ["C", "4i", 0, 0.1269, 0], ["Sb", "4j", 0, 0.3607, 0.5]], "relaxed_in": "r²SCAN", "starting_structure": "a calculated one from the Open Quantum Materials Database"}, "values": {"mean_charges_e": {"Y": 1.46, "C": -2.38, "Sb": -2.0}, "charges_of_unlike_sites_e": {"Y1": 1.58, "Y2": 1.5, "Y3": 1.28}, "mean_basin_volumes_Å3": {"Y": 18.2, "C": 19.1, "Sb": 44.6}}, "ground_state": {"method": "r²SCAN", "program": "our DFT code", "energy_above_hull_meV_per_atom": 43, "magnetic_order": "none"}, "notes_on_the_results": {"notes": ["The remaining notes are on the crystal's structure and ground state.", "The crystal lies 43 meV per atom above another structure of this formula, one from OQMD in space group Cmcm."]}, "run_times": {"this_property": ["Our DFT code, r²SCAN single point with Bader charges (10 atoms, 384 k-points): 25 s on 4 vCPUs (AMD EPYC)."]}}